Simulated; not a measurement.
{"formula": "Ti2InC", "space_group": "P6_3/mmc", "property": "the elastic constants, and the bulk, shear and Young's moduli", "method": {"name": "small strains, starting from the crystal as relaxed in vdW-DF2", "program": "VASP 6.6.1", "run_in": "vdW-DF2", "as_run": ["VASP strained the relaxed crystal, in vdW-DF2."], "in_general": "The cell is strained slightly along each independent direction, its atoms are relaxed, and the elastic constants are read from the stresses, in the ground state's own method and magnetic order. The moduli are Hill's means for a dense polycrystal at 0 K. They say how a perfect crystal gives at first, and nothing of when it yields or breaks. Our DFT code, VASP or ABINIT gives the forces and stresses, and our own scripts fit the constants to them. Outside our DFT code they also relax the atoms, and they correct VASP's stress for its cutoff."}, "notes": ["VASP strained the relaxed crystal, in vdW-DF2."], "values": {"bulk_modulus_in_GPa": 109, "shear_modulus_in_GPa": 82, "Young's_modulus_in_GPa": 196}, "structure": {"cell": {"a": 3.211, "c": 14.411}, "sites": [["Ti", "4f", "1/3", "2/3", 0.5776], ["In", "2c", "1/3", "2/3", 0.25], ["C", "2a", 0, 0, 0]], "relaxed_in": "vdW-DF2", "starting_structure": "a calculated one from the Materials Project"}, "notes_on_the_results": {"notes": ["Elastic constants in GPa (atoms relaxed under strains of about 2%, x along a and y in the plane of a and b): C₁₁ = 242, C₁₂ = 56.6, C₁₃ = 44.8, C₃₃ = 208, C₄₄ = 69.1.", "A polycrystal, by Hill's mean: bulk modulus 109 GPa, shear modulus 81.7 GPa, Young's modulus 196 GPa, Poisson's ratio 0.20."]}, "run_times": {"this_calculation": ["The learned potential PET-OMat, finite-difference Hessian to precondition DFT's relaxation, 4 runs (8 atoms): 10 to 11 s each on 4 vCPUs (AMD EPYC), summing to 42 s.", "VASP, vdW-DF2 relaxation in a fixed cell for the elastic constants, 4 runs (8 atoms, 2,205 k-points, 3 steps): 9.5 to 55 min each on 16 vCPUs (Intel Xeon), summing to 2.0 h.", "Together these used 32 vCPU-hours."]}}